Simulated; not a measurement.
{"formula": "MgRu2Sn", "space_group": "Fm-3m", "property": "magnetic ground state among collinear orders", "method": {"name": "r²SCAN", "program": "dft", "known_error": "On metals with no moment on V to Ni or in an f shell in our tests, it told rightly whether a magnet has a net moment or is an antiferromagnet in 4 of 7, gave moments to 7 of 18 that have no magnetic order, and made weak magnets' moments several times too large. Its competing phases and elements may have used any of our builds. Put on one zero, their energies agreed within 0.13 meV per atom in nine of ten, but about one magnetic run in fifty ended in another state."}, "notes": ["The moments are spins alone, and a site's is that within a sphere whose radius is about 0.4 of its atom's shortest bond.", "The values with spin–orbit coupling rest on a further run, with no atom moved and the spins started along c. All the others leave it out."], "caution": "Some of these results are doubtful; see the notes after them.", "structure": {"cell": {"a": 6.289}, "sites": [["Mg", "4a", 0, 0, 0], ["Ru", "8c", 0.25, 0.25, 0.25], ["Sn", "4b", 0.5, 0.5, 0.5]], "relaxed_in": "r²SCAN", "starting_structure": "a calculated one from the Open Quantum Materials Database"}, "values": {"magnetic_order": "ferromagnetic", "kind_of_order_is_decided_in_this_method": false, "net_moment_μB_per_formula_unit": 0.54, "magnetisation_T": 0.1, "site_moments_μB": {"Ru": 0.27}, "spin_polarisation_at_fermi_level_percent": -36, "with_spin_orbit": {"sizes_of_spin_moments_μB": {"Ru": 0.24}, "net_spin_moment_μB_per_formula_unit": 0.49}, "without_it_on_the_same_k_points": {"sizes_of_spin_moments_μB": {"Ru": 0.26}, "net_spin_moment_μB_per_formula_unit": 0.53}, "list_of_orders": [{"order": "parallel spins", "energy_meV_per_magnetic_atom": 0}, {"order": "no moments", "energy_meV_per_magnetic_atom": 3.2}]}, "ground_state": {"method": "r²SCAN", "program": "dft", "energy_above_hull_meV_per_atom": 41}, "notes_on_the_results": {"notes": ["By their coarse meshes of k-points, the list's energies can be several meV off.", "The polarisation is averaged over about 0.1 eV, and is negative since it favours the minority spin.", "The magnetic order is undecided, since the lowest states are too close to rank with confidence. One of them has no moments, and the values are for another. DFT often gives a metal weak moments that the real one lacks, so this one's may not be real.", "This is the lowest state found from seven collinear starts. The list's distances and energies, per Ru, are from rougher runs with fewer k-points, on the structure relaxed from parallel spins. With the two compared states relaxed and with the full k-points, the best other state lies 2.5 meV per Ru higher."]}}